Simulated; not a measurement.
{"formula": "Rb3OI", "space_group": "P6_3/mmc", "property": "band gap under pressure", "method": {"name": "r²SCAN+rVV10, from cells of slightly less and more volume with the shape and atoms relaxed, at 0 K", "program": "dft", "known_error": "In our tests of r²SCAN on nine mostly stiff crystals without moments, the gap's dE/d ln V was on average 1.0 eV from the measured one and its dE/dP 7 meV per GPa, though a soft crystal's error per GPa can be many times that."}, "notes": ["The slopes leave out spin–orbit coupling, which can change them."], "caution": "The crystal's structure or ground state is in some doubt; see the notes after the results.", "structure": {"cell": {"a": 7.791, "c": 19.531}, "sites": [["Rb", "6h", 0.4833, 0.9666, 0.25], ["Rb", "12k", 0.166, 0.332, 0.0812], ["O", "2a", 0, 0, 0], ["O", "4f", "1/3", "2/3", 0.1599], ["I", "2b", 0, 0, 0.25], ["I", "4f", "1/3", "2/3", 0.5854]], "relaxed_in": "r²SCAN+rVV10", "starting_structure": "a calculated one from the Materials Project"}, "values": {"gap_slope_with_pressure_meV_per_GPa": 96.2, "gap_slope_with_log_volume_eV": -1.65, "least_direct_gap_slope_with_log_volume_eV": -1.65, "hydrostatic_bulk_modulus_GPa": 17.2}, "ground_state": {"method": "r²SCAN+rVV10", "program": "dft", "energy_above_hull_meV_per_atom": 0, "band_gap_eV": 1.08, "band_gap_with_spin_orbit_eV": 1.08, "magnetic_order": "none"}, "notes_on_the_results": {"notes": ["With 2% less and more volume (steps of 0.02 in ln V), and the shape and atoms relaxed, the pressure changes by +0.36 and −0.33 GPa, which is a bulk modulus of 17.2 GPa. Each 1% of volume changes a by 0.37% and c by 0.26%.", "The r²SCAN+rVV10 gap changes by +34 meV when squeezed and by −32 meV when stretched, so dE/d ln V is −1.65 eV and dE/dP is 96.2 meV per GPa.", "The gap stays direct, so the least direct gap has nearly the same slope.", "The remaining notes are on the crystal's structure and ground state.", "At its size, the gap in r²SCAN+rVV10 is typically 20 to 40% too narrow, by our tests, and can be under half the real one."]}, "run_times": {"this_property": ["r²SCAN+rVV10 relaxation in a fixed cell, 5 runs (30 atoms, 50 k-points): from 19 s (1 step) to 43 s (4 steps) on 16 vCPUs (AMD EPYC), summing to 2.5 min.", "r²SCAN+rVV10 single point with band energies, 3 runs (30 atoms, 18 k-points, bands at 12 k-points): 15 to 20 s each on 16 vCPUs (AMD EPYC), summing to 53 s.", "Together these used 54 vCPU-minutes."]}}